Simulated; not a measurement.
{"formula": "Li4Ge", "space_group": "P2_13", "property": "relaxed structure and formation energy", "method": {"name": "r²SCAN", "program": "dft", "known_error": "On alloys and other crystals with few anions or none in our tests, it missed measured formation enthalpies by 0.05 eV per atom and volumes by 1.5% on average. Its competing phases and elements may have used any of our builds. Put on one zero, their energies agreed within 0.13 meV per atom in nine of ten, but about one magnetic run in fifty ended in another state."}, "notes": ["A learned potential took the relaxation's first steps, and DFT finished it. No distortion of lower symmetry was looked for, except any that an order of spins or orbitals brings, so the crystal may be unstable against one.", "The hull is built from a list of measured and predicted phases of these elements, in the same method. Most of those were relaxed by a learned potential and then loosely by DFT, which in a few left the potential's cell as it was.", "A label such as Li1 counts that element's sites, in the structure's order.", "The formation energy is relative to bcc Li and diamond Ge.", "Our list of phases has no other structure of this formula, so none was compared."], "caution": "Some of these results are doubtful; see the notes after them.", "structure": {"cell": {"a": 6.866}, "sites": [["Li", "4a", 0.3135, 0.3135, 0.3135], ["Li", "12b", 0.0666, 0.6242, 0.2041], ["Ge", "4a", 0.9502, 0.9502, 0.9502]], "relaxed_in": "r²SCAN", "before_relaxation": {"source": "a calculated one from the Open Quantum Materials Database", "space_group": "P2_13", "cell": {"a": 6.803}, "sites": [["Li", "4a", 0.3123, 0.3123, 0.3123], ["Li", "12b", 0.0641, 0.6251, 0.2028], ["Ge", "4a", 0.9497, 0.9497, 0.9497]]}}, "values": {"formation_energy_eV_per_atom": -0.335, "energy_above_hull_meV_per_atom": 3, "cohesive_energy_eV_per_atom": 2.37, "band_gap_eV": 0.29, "gap_is_direct": false, "least_direct_gap_eV": 0.66, "density_g_per_cm3": 2.06, "volume_Å3_per_atom": 16.19, "magnetic_order": "none", "dimensions_of_bonding": 3, "is_polar": false, "nearest_neighbours_Å": {"Li–Ge": 2.61}, "neighbours": {"Li1": "3 Ge at 2.61 Å and 9 Li (3 at 2.83, 3 at 2.84 and 3 at 2.92 Å)", "Li2": "3 Ge (1 at 2.66, 1 at 2.88 and 1 at 2.95 Å) and 9 Li at 2.70 to 3.05 Å", "Ge": "12 Li at 2.61 to 2.95 Å [distorted icosahedron]"}, "lowest_mixture_of_other_formulas": [{"formula": "Li15Ge4", "space_group": "I-43d", "share_of_atoms": 0.95, "formation_energy_eV_per_atom": -0.357, "structure_is_from": "the Materials Project"}, {"formula": "Li", "share_of_atoms": 0.05}], "energy_above_that_mixture_meV_per_atom": 3}, "notes_on_the_results": {"notes": ["With a gap as narrow as this crystal's, r²SCAN can put the wrong valley lowest, as it does in Ge.", "The relaxed crystal is itself among the listed phases, one from OQMD.", "No moments survive from a start with parallel spins.", "The band gap is indirect, from a point near k = (0.41, 0.02, 0.39) to a point near k = (0.17, 0, 0). The least direct gap lies at a point near k = (0.19, 0.12, 0). Here k is in the reciprocal axes of the conventional cell.", "In r²SCAN, a gap as narrow as this crystal's is often half the real one, or less."]}, "run_times": {"relaxation_and_ground_state": ["The learned potential PET-MAD, first guess at the structure, which DFT may not use (20 atoms): 12 s on 4 vCPUs (AMD EPYC).", "r²SCAN single point, 2 runs (20 atoms): 8 s (128 k-points) and 11 s (32 k-points, spin-polarised) on 4 vCPUs (AMD EPYC).", "r²SCAN relaxation (20 atoms, 54 k-points, 5 steps): 10 s on 4 vCPUs (AMD EPYC).", "r²SCAN single point with band energies, 3 runs (20 atoms, 5×5×5 k-mesh): from 5 s (bands at 36 k-points) to 7 s (bands at 25 k-points) on 16 vCPUs (AMD EPYC), summing to 18 s.", "Together these used 7.5 vCPU-minutes."]}}